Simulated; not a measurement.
{"fragment": "CH2CH", "formula": "C2H3", "face": "Ir(100)", "about": "Part of a network of reactions for the thermal atomic layer deposition of Ir on itself. The slab was cut from the crystal at rev-vdW-DF2's lattice (a = 3.859 Å), and is 7.7 Å thick, with its lowest 60% of atoms held. In rev-vdW-DF2 its surface energy is 22% above that of the lowest face that was tried, (111). In rev-vdW-DF2's tests of this slab with Cl, CO and an adatom, a finer k-mesh than the energies' moved an energy of adsorption by up to 0.009 eV (0.5%), a wider cell (where the site was the same) by 0.02 eV (0.9%), and more held layers by 0.06 eV (3.3%), where the percentages are of those energies' mean size. This face is as it was cut. A real clean Ir(100) takes on a denser, nearly hexagonal top layer, which many adsorbates undo, and which wasn't calculated.", "method": "Plane-wave PAW DFT. rev-vdW-DF2 made the structures and vibrations, from starts that learned potentials proposed, and r²SCAN+rVV10, optB88-vdW and RPBE are single points on those structures. optB88-vdW is close kin to rev-vdW-DF2, so their agreement shows little, and RPBE has no dispersion, so it binds large fragments too weakly. A star marks what is adsorbed. Each fragment is alone in its cell on a clean face, where a film that grows is crowded and rough. Energies are electronic, with no zero-point energy unless they say so. The slab is Ir80, with its lowest 48 atoms held, in a cell of 1.19 nm² by 22.5 Å, with a dipole correction. Its k-mesh is 2×2 shifted for structures and 3×3 shifted for energies, which are extrapolated from a Gaussian smearing of 0.2 eV. Each energy had a search for lower electronic states. rev-vdW-DF2's also tested for a magnet, and the other methods have spin only where it found one. Free molecules and solids were relaxed in rev-vdW-DF2 too, in cells and meshes of their own, and each method has one cutoff for them and the slab. Atoms count as bonded within 1.22 times the sum of their covalent radii plus 0.1 Å, and hollows of different stacking aren't told apart. Wavenumbers are with the slab held still, so by the reduced mass the stretch of a bond to one of its atoms is too low, by up to about half where that atom is much the lighter.", "search": "The learned potential PET-MAD relaxed 40 starts, which were made by docking it at random sites. It then tried 16 changes to the lowest. Another learned potential relaxed 96 more starts. DFT relaxed 3 of the proposed structures. Its state came from none of those searches' starts, but from a second search or a saddle's descent.", "known_errors": ["Against 9 binding energies of H, O and small molecules on Ru, Rh and Ir, derived from measurements, the mean absolute error was 0.33 eV (29% of the mean size) in rev-vdW-DF2, 0.49 (43%) in r²SCAN+rVV10, 0.33 (29%) in optB88-vdW and 0.29 (25%) in RPBE. In rev-vdW-DF2, all of them were too strong. RPBE's error is mostly that of NH₃ and two alkanes, which it binds too weakly or not at all. In rev-vdW-DF2, 7 differences between them of over 0.2 eV (0.61 on average) were 25% off, and 100% had the right sign. So rev-vdW-DF2 missed our pass mark (0.2 eV and 25%, with differences under 50% off and 85% right in sign). Trends between faces are barely tested. No measured case had a halogen, a precursor or a large ligand, or was on Mo or a compound.", "A random 75 early fragments were searched again, about three times as hard and from another seed. In rev-vdW-DF2 that found a state over 0.1 eV lower (3% of a mean formation energy) in 6 of them, by at most 0.8 eV. The larger ones among them had had about 50 to 65 starts on PET-MAD, where later ones have 112."], "first_starts_that_became_something_else_on_PET-MAD": {"CH2C* + H*": 2}, "formation_energy_eV": {"reaction": "2 CH4(g) → CH2CH* + 2.5 H2(g)", "rev-vdW-DF2": 0.91, "r²SCAN+rVV10": 0.92, "optB88-vdW": 1.05, "RPBE": 1.81, "range": "0.90 eV, 77% of their mean size (0.14 eV without RPBE)", "signs": "agree"}, "in_rev-vdW-DF2": {"bonded": "C to 2 Ir (×2); H to 1 Ir", "bonds_to_the_slab_Å": {"C1–Ir(s)": [2.08, 2.1], "C3–Ir(s)": [2.12, 2.28], "H4–Ir(s)": [1.74]}, "own_bonds_Å": {"C1–H2": 1.1, "C1–C3": 1.47, "C3–H4": 1.31, "C3–H5": 1.1}, "bader_charge_e": -0.3, "bader_charges_e": {"C1": -0.24, "H2": 0.07, "C3": -0.23, "H4": 0.01, "H5": 0.09}, "work_function_eV": {"clean": 5.81, "with_it": 5.34}, "d_band_centre_of_the_bonded_atoms_when_clean_eV": -2.02, "largest_move_of_a_slab_atom_Å": 0.11, "wavenumbers_cm-1": "222 304 383 415 536 612 714 774 965 1054 1139 1260 1731 2937 2979", "poses_and_their_eV_above_it_on_the_structures_mesh": [["C to 2 Ir (×2); H to 1 Ir", 0.0], ["C to 2 Ir (×2); H to 1 Ir", 0.18]], "structure_Å": "C1 0.00 0.00 1.54; H2 0.02 -0.59 2.46; C3 0.10 1.47 1.62; H4 -1.06 2.04 1.77; H5 0.46 1.90 2.57; Ir(s) -1.35 -0.60 0.07; Ir(s) 1.36 -0.60 0.05; Ir(s) -1.42 2.17 0.08; Ir(s) 1.37 2.13 0.06"}, "doubts": ["Some of these results are doubtful; see the notes after them."], "notes_on_the_results": {"doubts": ["In DFT 1 of its 3 starts didn't stay whole, and the lowest of those became C2H2* + H*, so this minimum may be a high and short-lived one, whose energy is no guide to how strongly the face binds it."]}, "run_times": ["a search for a fragment's poses with the learned potential PET-MAD (85 atoms): 226 s on 16 vCPUs (Intel Xeon).", "relaxations with a learned potential, and not DFT (85 atoms): 14 s on one shared H100.", "rev-vdW-DF2 relaxation of a slab, 4 runs (80 to 85 atoms): 58 to 226 s each on 16 vCPUs (AMD EPYC, Intel Xeon).", "rev-vdW-DF2 single point on a slab, with a search for lower electronic states, 3 runs (80 to 85 atoms): 42 to 745 s each on 16 vCPUs (AMD EPYC, Intel Xeon).", "r²SCAN+rVV10 single point on a slab, with a search for lower electronic states, 2 runs (80 to 85 atoms): 184 to 748 s each on 16 vCPUs (AMD EPYC, Intel Xeon).", "optB88-vdW single point on a slab, with a search for lower electronic states, 2 runs (80 to 85 atoms): 57 to 99 s each on 16 vCPUs (AMD EPYC, Intel Xeon).", "RPBE single point on a slab, with a search for lower electronic states, 2 runs (80 to 85 atoms): 84 to 113 s each on 16 vCPUs (Intel Xeon).", "rev-vdW-DF2 force constants of an adsorbate by finite differences in the DFT code (85 atoms): 1,943 s on 16 vCPUs (Intel Xeon)."]}